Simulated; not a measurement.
{"fragment": "HF", "formula": "HF", "face": "Al₃Ti(110)", "about": "Part of a network of reactions for the thermal atomic layer deposition of Al3Ti on itself. The slab was cut from the crystal at rev-vdW-DF2's lattice (a = 3.833, c = 8.610 Å), and is 8.1 Å thick, with its lowest 57% of atoms held and Al outermost. In rev-vdW-DF2 it had the lowest surface energy of 23 endings of 9 low-index faces that aren't polar, each in its smallest cell, at chemical potentials midway between those of the film's equilibria with its two neighbouring solids. In rev-vdW-DF2's tests of this slab with Cl, CO and an adatom, a finer k-mesh than the energies' moved an energy of adsorption by up to 0.03 eV (1.9%), a wider cell (where the site was the same) by 0.007 eV (0.5%), and more held layers by 0.07 eV (4.5%), where the percentages are of those energies' mean size.", "method": "Plane-wave PAW DFT. rev-vdW-DF2 made the structures and vibrations, from starts that learned potentials proposed, and r²SCAN+rVV10, optB88-vdW and RPBE are single points on those structures. optB88-vdW is close kin to rev-vdW-DF2, so their agreement shows little, and RPBE has no dispersion, so it binds large fragments too weakly. A star marks what is adsorbed. Each fragment is alone in its cell on a clean face, where a film that grows is crowded and rough. Energies are electronic, with no zero-point energy unless they say so. The slab is Al66Ti18, with its lowest 48 atoms held, in a cell of 1.40 nm² by 25 Å, with a dipole correction. Its k-mesh is 2×2 shifted for structures and 3×3 shifted for energies, which are extrapolated from a Gaussian smearing of 0.2 eV. Each energy had a search for lower electronic states. rev-vdW-DF2's also tested for a magnet, and the other methods have spin only where it found one. Free molecules and solids were relaxed in rev-vdW-DF2 too, in cells and meshes of their own, and each method has one cutoff for them and the slab. Atoms count as bonded within 1.22 times the sum of their covalent radii plus 0.1 Å, and hollows of different stacking aren't told apart. Wavenumbers are with the slab held still, so by the reduced mass the stretch of a bond to one of its atoms is too low, by up to about half where that atom is much the lighter.", "search": "The learned potential PET-MAD relaxed 32 starts, which were made by docking it at random sites. It then tried 16 changes to the lowest. Another learned potential relaxed 48 more starts. DFT relaxed 3 of the proposed structures.", "known_errors": ["Against 9 binding energies of H, O and small molecules on Ru, Rh and Ir, derived from measurements, the mean absolute error was 0.33 eV (29% of the mean size) in rev-vdW-DF2, 0.49 (43%) in r²SCAN+rVV10, 0.33 (29%) in optB88-vdW and 0.29 (25%) in RPBE. In rev-vdW-DF2, all of them were too strong. RPBE's error is mostly that of NH₃ and two alkanes, which it binds too weakly or not at all. In rev-vdW-DF2, 7 differences between them of over 0.2 eV (0.61 on average) were 25% off, and 100% had the right sign. So rev-vdW-DF2 missed our pass mark (0.2 eV and 25%, with differences under 50% off and 85% right in sign). Trends between faces are barely tested. No measured case had a halogen, a precursor or a large ligand, or was on Mo or a compound.", "A random 75 early fragments were searched again, about three times as hard and from another seed. In rev-vdW-DF2 that found a state over 0.1 eV lower (3% of a mean formation energy) in 6 of them, by at most 0.8 eV. The larger ones among them had had about 50 to 65 starts on PET-MAD, where later ones have 112."], "adsorption_energy_eV": {"reaction": "HF(g) → HF*", "rev-vdW-DF2": -0.26, "r²SCAN+rVV10": -0.27, "optB88-vdW": -0.27, "RPBE": -0.14, "range": "0.13 eV, 55% of their mean size (0.01 eV without RPBE)", "signs": "agree"}, "desorption": {"about": "Whole, by detailed balance with an ideal gas, assuming that every collision sticks with no barrier, on 15 sites a nm². It may react sooner. The adsorbate's atoms vibrate harmonically on a rigid slab, with imaginary modes and those under 50 cm⁻¹ raised to that, which understates the entropy of what is loosely bound.", "°C": [200, 300, 400], "rev-vdW-DF2_zero_point_change_on_adsorbing_eV": 0.01, "free_energy_of_adsorption_at_10_Pa_eV": {"rev-vdW-DF2": [0.62, 0.79, 0.97], "r²SCAN+rVV10": [0.61, 0.79, 0.96], "optB88-vdW": [0.61, 0.78, 0.96], "RPBE": [0.74, 0.92, 1.09]}, "log10_rate_constant_per_s": {"rev-vdW-DF2": [10.8, 11.2, 11.4], "r²SCAN+rVV10": [10.8, 11.1, 11.4], "optB88-vdW": [10.7, 11.1, 11.3], "RPBE": [12.1, 12.3, 12.3], "range": [1.4, 1.2, 1.0], "range_without_RPBE": [0.1, 0.1, 0.1]}}, "in_rev-vdW-DF2": {"bonded": "no bond to the slab", "bonds_to_the_slab_Å": "none, and the nearest contact is 3.02 Å", "own_bonds_Å": {"F1–H2": 0.95}, "bader_charge_e": -0.11, "bader_charges_e": {"F1": -0.74, "H2": 0.63}, "work_function_eV": {"clean": 4.3, "with_it": 4.69}, "largest_move_of_a_slab_atom_Å": 0.01, "wavenumbers_cm-1": "14 39 86 122 317 3535", "structure_Å": "F1 0.00 0.00 2.69; H2 0.00 0.00 1.74"}, "run_times": ["a search for a fragment's poses with the learned potential PET-MAD (86 atoms): 90 s on 16 vCPUs (AMD EPYC).", "relaxations with a learned potential, and not DFT (86 atoms): 8 s on one shared H100.", "rev-vdW-DF2 relaxation of a slab, 4 runs (84 to 86 atoms): 22 to 113 s each on 16 vCPUs (AMD EPYC, Intel Xeon).", "rev-vdW-DF2 single point on a slab, with a search for lower electronic states, 3 runs (84 to 86 atoms): 16 to 228 s each on 16 vCPUs (AMD EPYC).", "r²SCAN+rVV10 single point on a slab, with a search for lower electronic states, 2 runs (84 to 86 atoms): 87 to 98 s each on 16 vCPUs (AMD EPYC).", "optB88-vdW single point on a slab, with a search for lower electronic states, 2 runs (84 to 86 atoms): 23 to 36 s each on 16 vCPUs (AMD EPYC).", "RPBE single point on a slab, with a search for lower electronic states, 2 runs (84 to 86 atoms): 21 to 40 s each on 16 vCPUs (AMD EPYC).", "rev-vdW-DF2 force constants of an adsorbate by finite differences in the DFT code (86 atoms): 114 s on 16 vCPUs (AMD EPYC)."]}